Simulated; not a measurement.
{"formula": "C13H11N3O2S", "space_group": "P-1", "property": "band gap", "method": {"name": "HSE06, without phonons or spin–orbit coupling, but for the values that name the coupling", "program": "dft", "known_error": "In our tests on crystals of molecules or rare-gas atoms, HSE06's gap was 2 to 4.6 eV narrower than our G₀W₀'s and 3.8 narrower than one measured band gap, though 0.3 above one edge of absorption."}, "notes": ["Coordinates of k are in the reciprocal axes of the conventional cell."], "values": {"band_gap_eV": 4.01, "gap_type": "indirect", "valence_top_at": "zone-boundary point k = (0.5, −0.5, 0)", "conduction_bottom_at": "zone-boundary point k = (0, 0, 0.5)", "least_direct_gap_eV": 4.09, "least_direct_gap_at": "zone-boundary point k = (0.5, 0, 0)", "band_gap_with_spin_orbit_eV": 4.01}, "structure": {"cell": {"a": 7.138, "b": 9.126, "c": 9.802, "alpha": 99.21, "beta": 104.93, "gamma": 101.73}, "sites": [["C", "2i", 0.0587, 0.0889, 0.2484], ["C", "2i", 0.0673, 0.3024, 0.4895], ["C", "2i", 0.0853, 0.8344, 0.5614], ["C", "2i", 0.0881, 0.9392, 0.6832], ["C", "2i", 0.1719, 0.6219, 0.9006], ["C", "2i", 0.2098, 0.2251, 0.3025], ["C", "2i", 0.2009, 0.4873, 0.9433], ["C", "2i", 0.2144, 0.3335, 0.4219], ["C", "2i", 0.2402, 0.8668, 0.485], ["C", "2i", 0.256, 0.7575, 0.0043], ["C", "2i", 0.3124, 0.4914, 0.0853], ["C", "2i", 0.3656, 0.7597, 0.1466], ["C", "2i", 0.3973, 0.6278, 0.1906], ["H", "2i", 0.0566, 0.0047, 0.1562], ["H", "2i", 0.0731, 0.3839, 0.585], ["H", "2i", 0.0902, 0.6193, 0.7902], ["H", "2i", 0.1715, 0.8293, 0.368], ["H", "2i", 0.2044, 0.0462, 0.7247], ["H", "2i", 0.2419, 0.8656, 0.9764], ["H", "2i", 0.3318, 0.4393, 0.4627], ["H", "2i", 0.3164, 0.9888, 0.5124], ["H", "2i", 0.3528, 0.8029, 0.5152], ["H", "2i", 0.4282, 0.8696, 0.2231], ["H", "2i", 0.4858, 0.6308, 0.2992], ["O", "2i", 0.426, 0.1157, 0.1556], ["O", "2i", 0.4332, 0.6218, 0.6818], ["N", "2i", 0.1364, 0.3371, 0.8658], ["N", "2i", 0.1985, 0.2498, 0.9477], ["N", "2i", 0.3101, 0.34, 0.0825], ["S", "2i", 0.4009, 0.2585, 0.2218]], "relaxed_in": "r²SCAN+rVV10", "starting_structure": "a measured one from the Crystallography Open Database"}, "ground_state": {"method": "r²SCAN+rVV10", "program": "dft", "energy_above_hull_meV_per_atom": 292, "band_gap_eV": 3.27, "magnetic_order": "none"}, "notes_on_the_results": {"notes": ["Spin–orbit coupling doesn't change the gap in r²SCAN on this structure, and so is taken not to change HSE06's."]}, "run_times": {"this_property": ["HSE06 single point with band energies (60 atoms, 12 k-points, bands at 7 k-points): 20 s on 16 vCPUs (AMD EPYC).", "r²SCAN single point, 2 runs (60 atoms): 9 s (24 k-points) and 38 s (80 k-points) on 16 vCPUs (Intel Xeon).", "r²SCAN single point with band energies, 3 runs (60 atoms, 24 k-points): from 6 s (bands at 15 k-points) to 12 s (bands at 76 k-points) on 16 vCPUs (AMD EPYC), summing to 29 s.", "r²SCAN+SOC single point with band energies (60 atoms, 24 k-points, with a search for the band edges over many further k-points): 45 s on 16 vCPUs (Intel Xeon).", "Together these used 38 vCPU-minutes.", "Of these, the runs added for a study of the band edges with spin–orbit coupling (methods run: r²SCAN, r²SCAN+SOC) used 32 vCPU-minutes.", "A calculation may also rest on runs that weren't added for it."]}}